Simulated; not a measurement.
{"formula": "Hf4Nb2Sn3C3", "space_group": "C2/c", "property": "electric field gradients and quadrupole couplings", "method": {"name": "r²SCAN", "program": "dft", "known_error": "In our tests on 74 crystals, 83 quadrupole couplings of various elements lay typically 10% from the measured ones, and within 25% four times in five, though small ones can be far off."}, "notes": ["The gradients are for atoms at rest. Vzz is the tensor's principal value of largest size. A coupling is the size of eQVzz/h, for the isotope's tabulated quadrupole moment Q (Stone, IAEA, INDC(NDS)-0833, 2021). A site's number counts its element's sites in the structure's order.", "Spin–orbit coupling is left out, which can move the gradients at and beside Hf and Sn. In our tests it moved some heavy elements' by next to nothing, and Bi's in Bi₂Se₃ by over half.", "The remaining notes are on the crystal's structure and ground state.", "r²SCAN puts grey tin, the reference for Sn, about 0.1 eV per atom too far below white tin, the metal (against the real difference in Mehl et al., arXiv:2010.07168). So a metal's formation energy can be about 0.1 eV too high for each Sn atom, as our fit to measured intermetallics also finds, with a wide scatter. That changes its energy above the hull only where elemental Sn is a competing phase."], "structure": {"cell": {"a": 9.821, "b": 5.682, "c": 14.743, "beta": 102.8}, "sites": [["Hf", "8f", 0.1121, 0.0817, 0.0871], ["Hf", "8f", 0.2202, 0.0844, 0.4129], ["Nb", "8f", 0.0575, 0.4153, 0.9178], ["Sn", "4e", 0, 0.9041, 0.25], ["Sn", "8f", 0.1608, 0.4227, 0.2496], ["C", "4c", 0.25, 0.25, 0], ["C", "8f", 0.0832, 0.2504, 0.5]], "relaxed_in": "r²SCAN", "starting_structure": "a calculated one from the Open Quantum Materials Database"}, "values": {"sites": {"Hf1": {"Vzz_1e21_V_per_m2": 7.49, "asymmetry": 0.43, "isotope": "177Hf", "quadrupole_coupling_size_MHz": 611, "highest_NQR_line_MHz": 128}, "Hf2": {"Vzz_1e21_V_per_m2": 7.44, "asymmetry": 0.35, "isotope": "177Hf", "quadrupole_coupling_size_MHz": 606, "highest_NQR_line_MHz": 128}, "Nb": {"Vzz_1e21_V_per_m2": 3.18, "asymmetry": 0.39, "Vzz_axis": "at 58° to its shortest bond (to C)", "isotope": "93Nb", "quadrupole_coupling_size_MHz": 24.6, "highest_NQR_line_MHz": 4.04}, "Sn1": {"Vzz_1e21_V_per_m2": -26.2, "asymmetry": 0.03}, "Sn2": {"Vzz_1e21_V_per_m2": -26.6, "asymmetry": 0.02}, "C1": {"Vzz_1e21_V_per_m2": 0.21, "asymmetry": 0.09}, "C2": {"Vzz_1e21_V_per_m2": 0.29, "asymmetry": 0.08}}}, "ground_state": {"method": "r²SCAN", "program": "dft", "energy_above_hull_meV_per_atom": 8, "magnetic_order": "none"}, "notes_on_the_results": {"notes": ["By Löwdin's projections, Nb's d orbitals hold 4.19 electrons, and dxy + dx²−y² − (dxz + dyz)/2 − dz² is −0.02, with z along the axis of Vzz. These counts move charge from anions to cations, so they compare only between sites with like neighbours, and to about 0.03 electron. A positive imbalance makes Vzz more positive, but uneven p orbitals, which aren't counted, often outweigh it.", "At Hf1, Hf2, Sn1, Sn2, C1 and C2, a coarser mesh of k-points may change the gradient by up to a quarter, or by 0.04 × 10²¹ V/m² where it is small."]}, "run_times": {"this_property": ["r²SCAN single point with electric field gradients, 2 runs (24 atoms): 43 s (243 k-points) and 1.7 min (484 k-points) on 16 vCPUs (Intel Xeon).", "r²SCAN single point (24 atoms, 243 k-points): 1.7 min on 16 vCPUs (Intel Xeon).", "Together these used 66 vCPU-minutes."]}}